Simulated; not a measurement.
{"formula": "C7H10S2", "space_group": "Fdd2", "property": "effective masses", "method": {"name": "r²SCAN+rVV10 without spin–orbit coupling or phonons, as the bare bands' conductivity masses, averaged over each edge's carriers at 300 K", "program": "The DFT code and BoltzTraP2 26.3.1"}, "notes": ["A carrier's mass is the harmonic mean over directions.", "The distance to the next band is the least at one k-point, among the states within 0.1 eV of the edge.", "A density-of-states mass gives the effective density of states at 300 K, and can lie under the conductivity mass where a band isn't parabolic.", "Coordinates of k are in the reciprocal axes of the conventional cell.", "The remaining notes are on the crystal's structure and ground state.", "In a crystal of molecules, the gap in r²SCAN+rVV10 was typically 35 to 45% narrower than by G₀W₀ in our tests."], "values": {"electron_mass_mₑ": 4.2, "electron_masses_by_direction_mₑ": {"along b": 2.5, "along a": 5.3, "along c": 7.8}, "electron_density_of_states_mass_mₑ": 5.2, "effective_density_of_conduction_states_at_300_K_per_cm3": 3e+20, "conduction_bottom_at": "near k = (0.72, 0, 0)", "distance_to_the_next_conduction_band_eV": 0.0, "hole_mass_mₑ": 5.0, "hole_masses_by_direction_mₑ": {"along a": 4.0, "along b": 5.5, "along c": 5.9}, "hole_density_of_states_mass_mₑ": 4.1, "effective_density_of_valence_states_at_300_K_per_cm3": 2.1e+20, "valence_top_at": "Γ", "distance_to_the_next_valence_band_eV": 0.0}, "structure": {"cell": {"a": 11.059, "b": 40.119, "c": 6.458}, "sites": [["C", "16b", 0.0436, 0.185, 0], ["C", "16b", 0.0609, 0.2144, 0.1416], ["C", "16b", 0.0516, 0.3404, 0.5526], ["C", "16b", 0.0659, 0.3245, 0.1636], ["C", "16b", 0.0764, 0.3147, 0.3883], ["C", "16b", 0.0956, 0.0353, 0.1941], ["C", "16b", 0.1024, 0.4247, 0.1132], ["H", "16b", 0.0032, 0.0422, 0.2349], ["H", "16b", 0.0368, 0.3659, 0.5036], ["H", "16b", 0.0441, 0.4057, 0.1823], ["H", "16b", 0.0734, 0.3025, 0.0644], ["H", "16b", 0.0474, 0.4464, 0.0732], ["H", "16b", 0.092, 0.2075, 0.2962], ["H", "16b", 0.0928, 0.0176, 0.0654], ["H", "16b", 0.0982, 0.3376, 0.6991], ["H", "16b", 0.125, 0.2319, 0.0715], ["H", "16b", 0.117, 0.0929, 0.8645], ["S", "16b", 0.0822, 0.1559, 0.6307], ["S", "16b", 0.087, 0.2657, 0.673]], "relaxed_in": "r²SCAN+rVV10", "starting_structure": "a measured one from the Crystallography Open Database"}, "ground_state": {"method": "r²SCAN+rVV10", "program": "dft", "energy_above_hull_meV_per_atom": 137, "magnetic_order": "none"}, "notes_on_the_results": {"notes": ["The remaining notes are on the crystal's structure and ground state.", "Its volume ends 8% smaller than in the measured structure from which it began. The calculation leaves out thermal and zero-point expansion."], "on_the_method": {"known_error": "We have no test on crystals of molecules or on bands as narrow as its electrons' and holes', whose masses depend strongly on the functional, and whose real carriers often hop as small polarons."}}, "run_times": {"this_property": ["r²SCAN+rVV10 single point with band energies, 7 runs (76 atoms, 15 k-points): from 9 s (bands at 1 k-point) to 3.7 min (bands at 320 k-points) on 16 vCPUs (AMD EPYC), summing to 12 min.", "BoltzTraP2, band interpolation and Boltzmann transport (76 atoms, 10 bands, 410 irreducible k-points): 9 s on 4 vCPUs (AMD EPYC).", "Together these used 3.3 vCPU-hours."]}}